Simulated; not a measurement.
{"step": "SiCl2N(CH3)2* → N(CH3)2* + SiCl2*", "face": "Mo₃Si(110)", "about": "Part of a network of reactions for the thermal atomic layer deposition of Mo3Si on itself. The slab was cut from the crystal at rev-vdW-DF2's lattice (a = 4.891 Å), and is 6.7 Å thick, with its lowest 44% of atoms held and Si outermost. In rev-vdW-DF2 it had the lowest surface energy of 15 endings of 5 low-index faces that aren't polar, each in its smallest cell, at chemical potentials midway between those of the film's equilibria with its two neighbouring solids. In rev-vdW-DF2's tests of this slab with Cl, CO and an adatom, a finer k-mesh than the energies' moved an energy of adsorption by up to 0.008 eV (0.5%), a wider cell (where the site was the same) by 0.005 eV (0.3%), and more held layers by 0.05 eV (3.1%), where the percentages are of those energies' mean size.", "method": "Plane-wave PAW DFT in our DFT code. rev-vdW-DF2 made the structures and vibrations, from starts that learned potentials proposed, and r²SCAN+rVV10, optB88-vdW and RPBE are single points on those structures. optB88-vdW is close kin to rev-vdW-DF2, so their agreement shows little, and RPBE has no dispersion, so it binds large fragments too weakly. A star marks what is adsorbed. Each fragment is alone in its cell on a clean face, where a film that grows is crowded and rough. Energies are electronic, with no zero-point energy unless they say so. The slab is Mo48Si24, with its lowest 32 atoms held, in a cell of 1.35 nm² by 25 Å, with a dipole correction. Its k-mesh is 2×2 shifted for structures and 3×3 shifted for energies, which are extrapolated from a Gaussian smearing of 0.2 eV. Each energy had a search for lower electronic states. rev-vdW-DF2's also tested for a magnet, and the other methods have spin only where it found one. Wavenumbers are with the slab held still, so by the reduced mass the stretch of a bond to one of its atoms is too low, by up to about half where that atom is much the lighter. Reactants and products are each at their lowest found, and apart, from runs that aren't among those timed here. Atoms count as bonded within 1.22 times the sum of their covalent radii plus 0.1 Å, and hollows of different stacking aren't told apart.", "search": "The learned potential PET-MAD began 18 scans and 40 guesses with the bonds half made, and refined the lowest, which it also tried at 24 other places. Another learned potential climbed from 32 copies of the lowest tops. DFT tried 2 of the lowest paths, and a lower one may exist. Moves between sites and conformers are taken to be faster than the step. One calculator jumped between all these structures, which is the likely cause of any warning on its trajectory's energy.", "known_errors": ["Against 15 barriers of small molecules on Ru, Rh, Ir and NiAl, derived from measurements (three are those of functionals that match molecular beams, one of them RPBE), the mean absolute error was 0.41 eV (46% of the mean size) in rev-vdW-DF2, 0.50 (55%) in r²SCAN+rVV10, 0.35 (39%) in optB88-vdW and 0.16 (18%) in RPBE. On average rev-vdW-DF2 put the 7 from the gas 0.56 eV (77%) too low, the 5 splittings on the surface 0.29 eV (31%) too low and the 3 recombinations 0.28 eV (22%) too high. In rev-vdW-DF2, 29 differences between them of over 0.2 eV (0.87 on average) were 58% off, and 86% had the right sign. So rev-vdW-DF2 missed our pass mark (0.2 eV and 25%, with differences under 50% off and 85% right in sign). RPBE met it. Trends between faces are barely tested. No measured case had a halogen, a precursor or a large ligand, or was on Mo or a silicide.", "A random 162 steps were searched again on PET-MAD alone, about three times as hard and from another seed. In rev-vdW-DF2 its top was over 0.1 eV lower (about 14% of a typical barrier) in 24, and that much higher in 11. Only 10 of the lower ones were converged saddles that lead to the products, and those were at most 0.5 eV lower.", "As a test of the program alone, VASP made r²SCAN+rVV10 single points on the same structures for 1099 steps of smaller fragments without spin. Its barriers differed from our DFT code's by a mean 0.004 eV (0.6% of their mean size), and by at most 0.03."], "outcome": "The top is a saddle that was converged on DFT's forces, with a negative curvature along its mode. DFT relaxations from its two sides gave the structures before and after it. Those could stop at 0.05 eV/Å, so either may be a shelf and no true minimum.", "top_above_the_reactants_eV": {"rev-vdW-DF2": 0.62, "r²SCAN+rVV10": 0.66, "optB88-vdW": 0.62, "RPBE": 0.58, "range": "0.08 eV, 13% of their mean size (0.04 eV without RPBE)"}, "reaction_energy_eV": {"rev-vdW-DF2": 0.38, "r²SCAN+rVV10": 0.43, "optB88-vdW": 0.39, "RPBE": 0.29, "range": "0.14 eV, 38% of their mean size (0.05 eV without RPBE)", "signs": "agree"}, "rates": {"about": "By transition-state theory, at kT/h over the highest in free energy of the top and the two sides, with no tunnelling, diffusion or count of equivalent paths. Where two fragments meet, a constant is per site, and is to be multiplied by both coverages. The adsorbate's atoms vibrate harmonically on a rigid slab, with imaginary modes and those under 50 cm⁻¹ raised to that, which understates the entropy of what is loosely bound.", "°C": [200, 300, 400], "forward": {"rev-vdW-DF2_zero_point_change_to_the_top_eV": -0.06, "rev-vdW-DF2_prefactor_over_the_top_at_300_°C_per_s": "1.5e+13", "log10_rate_constant_per_s": {"rev-vdW-DF2": [7.1, 8.2, 9.0], "r²SCAN+rVV10": [6.7, 7.9, 8.7], "optB88-vdW": [7.1, 8.2, 9.0], "RPBE": [7.6, 8.6, 9.3], "range": [0.9, 0.7, 0.6], "range_without_RPBE": [0.4, 0.3, 0.3]}}, "backward": {"rev-vdW-DF2_zero_point_change_to_the_top_eV": -0.02, "rev-vdW-DF2_prefactor_over_the_top_at_300_°C_per_s": "4.6e+12", "log10_rate_constant_per_s": {"rev-vdW-DF2": [10.3, 10.7, 11.0], "r²SCAN+rVV10": [10.4, 10.8, 11.1], "optB88-vdW": [10.4, 10.8, 11.1], "RPBE": [9.8, 10.3, 10.7], "range": [0.6, 0.5, 0.4], "range_without_RPBE": [0.1, 0.1, 0.1]}}}, "in_rev-vdW-DF2": {"apart": {"SiCl2N(CH3)2*": "N to 1 Si; Si to 1 Mo and 1 Si; Cl to 1 Mo", "N(CH3)2*": "N to 1 Mo and 1 Si", "SiCl2*": "Cl to 1 Mo; Si to 2 Mo and 1 Si"}, "along_the_path": {"before": {"eV_against_the_top_on_the_structures_mesh": -0.62, "parting_N5–Si10_Å": 1.9, "bonded": "N to 1 Si; Si to 1 Mo and 1 Si; Cl to 1 Mo"}, "top": {"eV_against_the_top_on_the_structures_mesh": 0.0, "parting_N5–Si10_Å": 2.8, "bonded": "N to 1 Si; Si to 2 Mo and 1 Si; Cl to 1 Mo"}, "after": {"eV_against_the_top_on_the_structures_mesh": -0.05, "parting_N5–Si10_Å": 3.32, "bonded": "N to 1 Si; Si to 2 Mo and 1 Si; Cl to 1 Mo"}}, "at_the_top": {"bonds_to_the_slab_Å": {"N5–Si(s)": [1.79], "Si10–Mo(s)": [2.43, 3.06], "Si10–Si(s)": [2.49], "Cl11–Mo(s)": [2.67]}, "own_bonds_Å": {"C1–N5": 1.46, "N5–C6": 1.46, "Si10–Cl11": 2.19, "Si10–Cl12": 2.09}, "bader_charge_e": -0.91, "bader_charges_e": {"C1": 0.33, "N5": -1.37, "C6": 0.32, "Si10": 1.2, "Cl11": -0.69, "Cl12": -0.73}, "work_function_eV": {"clean": 4.7, "with_it": 4.64}, "d_band_centre_of_the_bonded_atoms_when_clean_eV": -0.28, "largest_move_of_a_slab_atom_Å": 0.19, "wavenumbers_cm-1": "102i 56 69 80 106 120 136 147 169 216 233 249 276 287 323 391 512 525 919 1030 1065 1110 1141 1217 1378 1400 1406 1420 1428 1443 2840 2852 2907 2942 2960 2999", "structure_Å": "C1 0.00 0.00 2.50; H2 0.22 1.08 2.34; H3 -0.02 -0.19 3.59; H4 0.82 -0.58 2.06; N5 -1.28 -0.39 1.91; C6 -2.40 0.28 2.55; H7 -2.42 0.05 3.63; H8 -3.35 -0.07 2.12; H9 -2.35 1.39 2.43; Si10 -0.87 -3.15 1.63; Cl11 -3.00 -3.06 2.13; Cl12 -0.07 -3.60 3.50; Si(s) -1.40 -0.67 0.15; Mo(s) -3.02 -2.91 -0.54; Mo(s) 0.13 -2.66 -0.53; Si(s) -1.38 -4.96 0.00"}}, "run_times": ["a search for a fragment's poses with the learned potential PET-MAD (84 atoms): 234 s on 16 vCPUs (AMD EPYC).", "a search for a step's saddles with the learned potential PET-MAD (84 atoms): 569 s on 16 vCPUs (AMD EPYC).", "rev-vdW-DF2 search for a saddle and its ends in our DFT code, with the learned potential PET-MAD choosing the steps (84 atoms): 459 s on 16 vCPUs (AMD EPYC).", "rev-vdW-DF2 relaxation of a slab in our DFT code (72 atoms): 31 s on 16 vCPUs (AMD EPYC).", "rev-vdW-DF2 single point on a slab in our DFT code, with a search for lower electronic states, 3 runs (72 to 84 atoms): 15 to 246 s each on 16 vCPUs (AMD EPYC).", "r²SCAN+rVV10 single point on a slab in our DFT code, with a search for lower electronic states, 2 runs (72 to 84 atoms): 108 to 152 s each on 16 vCPUs (AMD EPYC).", "optB88-vdW single point on a slab in our DFT code, with a search for lower electronic states, 2 runs (72 to 84 atoms): 40 to 43 s each on 16 vCPUs (AMD EPYC).", "RPBE single point on a slab in our DFT code, with a search for lower electronic states, 2 runs (72 to 84 atoms): 35 to 39 s each on 16 vCPUs (AMD EPYC).", "searches for saddles and their ends with a learned potential, and not DFT (84 atoms): 26 s on one shared H100.", "rev-vdW-DF2 force constants of an adsorbate by finite differences in our DFT code, 2 runs (84 atoms): 451 to 500 s each on 16 vCPUs (AMD EPYC)."]}